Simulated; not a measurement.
{"formula": "Sr2RhZn3Sn4", "space_group": "P-4m2", "property": "orbital make-up of the electronic states", "method": {"name": "r²SCAN, with Löwdin's projections of the states", "program": "our DFT code", "known_error": "In our tests on 61 crystals, our DFT code and VASP agreed within 0.05 eV on a centre and 1 point on a share nine times in ten, but another choice of orbitals often changes a share by 10 to 60% of itself, and typically moves a centre by 0.1 eV, or by 0.3 for an early metal's d and 0.7 for a metal's p."}, "notes": ["Our DFT code projects the states on free atoms' orbitals, made orthogonal by Löwdin's method, and our own script averages over energy, so counts and shares are approximate.", "A shell's centre is the mean energy of the middle 80% of its filled states, over all its element's atoms, and its marks are the means around their 10% and 90% points. Its count includes its share of the bonds, so a formally empty shell has one too.", "In our tests against measurement (in arXiv:1505.05245 and arXiv:2007.11150), r²SCAN put the d states of Zn and Cd 1.6 to 3.2 eV too high.", "Energies are from the Fermi level, and states are counted down to −12 eV, or −17 for Zn 3d, Sn 5s and Sn 5p. A shell may have gaps between its marks, so its centre is a mean and needn't be a level. Weight in a distant band can pull a mark far out, and the centre too.", "Densities of states are of both spins, and are converged to about 5%, except beside narrow peaks and in dips. Those at the Fermi level are averaged over about 0.1 eV, so beside a steep edge they take in its tail.", "The rest of the states lies in shells that aren't named, such as most elements' outer s, or in no orbital, as between the atoms. Most metals' empty p shells aren't projected on, so their neighbours' counts and shares take in part of that weight.", "The empty d shell of Sr is projected on for the shares, and not for the counts.", "The d shell of Sr is wide enough to take in part of the neighbours' states, so its weight at the Fermi level can be too high.", "These states are calculated without spin–orbit coupling, which would split Sn 5p."], "structure": {"cell": {"a": 4.63, "c": 11.092}, "sites": [["Sr", "2g", 0, 0.5, 0.2392], ["Rh", "1a", 0, 0, 0], ["Zn", "1b", 0.5, 0.5, 0], ["Zn", "2g", 0, 0.5, 0.6399], ["Sn", "1c", 0.5, 0.5, 0.5], ["Sn", "1d", 0, 0, 0.5], ["Sn", "2g", 0, 0.5, 0.8787]], "relaxed_in": "r²SCAN", "starting_structure": "a calculated one from the Alexandria database"}, "values": {"filled_shells": {"Rh 4d": {"electrons_per_atom": 8.7, "centre_eV": -1.99, "lower_mark_eV": -3.4, "upper_mark_eV": -0.6}, "Zn 3d": {"electrons_per_atom": 10.0, "centre_eV": -7.78, "lower_mark_eV": -8.1, "upper_mark_eV": -7.5}, "Sn 5s": {"electrons_per_atom": 1.6, "centre_eV": -7.54, "lower_mark_eV": -9.7, "upper_mark_eV": -2.8}, "Sn 5p": {"electrons_per_atom": 3.5, "centre_eV": -2.85, "lower_mark_eV": -6.4, "upper_mark_eV": -0.7}}, "states_at_the_fermi_level_per_eV_per_atom": 0.45, "mean_states_per_eV_per_atom_in_ranges_from_the_fermi_level": {"−1.5 to 0 eV": 0.51, "−0.3 to 0 eV": 0.45, "0 to 0.3 eV": 0.39, "0 to 1.5 eV": 0.3}, "shares_at_the_fermi_level_percent": {"Sn 5p": 40, "Rh 4d": 22, "Sr 4d": 18, "Sn 5s": 6, "Zn 3d": 1, "the rest": 13}, "states_at_the_fermi_level_per_eV_per_atom_of_its_element": {"Sr 4d": 0.41, "Rh 4d": 0.97, "Zn 3d": 0.012, "Sn 5s": 0.068, "Sn 5p": 0.45}}, "ground_state": {"method": "r²SCAN", "program": "our DFT code", "energy_above_hull_meV_per_atom": 94, "magnetic_order": "none"}, "notes_on_the_results": {"notes": ["Within 1.5 eV of the Fermi level the density of states, per eV and atom and averaged over about 0.1 eV, is highest (0.62) at the lower end of that range. Within 1.5 eV of the Fermi level it is lowest (0.21) at +0.70 eV."]}, "run_times": {"this_property": ["Our DFT code, r²SCAN single point with density of states, 2 runs (10 atoms, 256 k-points, 1,176-point k-mesh for the density of states): 24 to 37 s each on 16 vCPUs (AMD EPYC).", "Of these, the runs added for the analysis of the shells (methods run: r²SCAN) used 9.9 vCPU-minutes.", "Of these, the runs added for the analysis of the Fermi level (methods run: r²SCAN) used 6.4 vCPU-minutes.", "A calculation may also rest on runs that weren't added for it."]}}